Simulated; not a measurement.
{"formula": "BiMgF6", "space_group": "R-3", "property": "refractive index and optical absorption", "method": {"name": "r²SCAN by independent particles, moved to HSE06's gap, without excitons, local fields, phonons or spin–orbit coupling", "program": "dft", "known_error": "We have no test on magnets, and in our tests on 54 other crystals with direct gaps over 1.2 eV, it missed the refractive index measured below the gap by 3% on average."}, "notes": ["The onsets share the error of HSE06's gap. We have no test on such magnets, and in our tests on 44 magnetic insulators of 3d metals HSE06 missed the measured gap by 0.7 eV on average.", "The remaining notes are on the crystal's structure and ground state.", "r²SCAN can choose the wrong magnetic order, or give one to a crystal that really has none."], "caution": "Some of these results are doubtful; see the notes after them.", "structure": {"cell": {"a": 5.236, "c": 14.4}, "sites": [["Bi", "3a", 0, 0, 0], ["Mg", "3b", 0, 0, 0.5], ["F", "18f", 0.0157, 0.3696, 0.247]], "relaxed_in": "r²SCAN", "starting_structure": "a calculated one from the Materials Project"}, "values": {"refractive_index_at_long_wavelengths": 1.74, "electronic_permittivity": 3.02, "refractive_index_at_589_nm": 1.47, "refractive_index_at_589_nm_by_polarisation": {"across c": 1.58, "along c": 1.25}, "birefringence_at_long_wavelengths": 0.173, "birefringence_at_589_nm": 0.335, "abbe_number": null, "onset_of_direct_absorption_at_1_per_μm_eV": 1.58, "onset_above_band_gap_eV": 0.25, "onset_of_direct_absorption_at_10_per_μm_eV": 1.58, "direct_absorption_at_589_nm_per_μm": 0, "efficiency_of_an_ideal_solar_cell_0.5_μm_thick_by_direct_absorption_percent": 7.0}, "ground_state": {"method": "r²SCAN", "program": "dft", "energy_above_hull_meV_per_atom": 68, "magnetic_order": "antiferromagnetic"}, "notes_on_the_results": {"notes": ["Every transition is moved up by 0.91 eV, which makes the least direct gap 1.58 eV, as in HSE06. The band gap in HSE06 is 1.33 eV, and without phonons nothing is absorbed between the two.", "The transition across r²SCAN's least direct gap is weak: its Kane energy 2|p|²/m is 0.20 eV, as a mean over polarisations (0.00 across c and 0.59 along c). No transition at that point up to 3.0 eV higher has a mean Kane energy of 1 eV.", "Up to 9 eV, the mean ε₂, smoothed by 0.1 eV, has peaks of 3.7 at 1.6 eV, 2.2 at 4.1 eV, 5.4 at 6.4 eV and 2.0 at 7.8 eV.", "The mean index rises by 0.4223 from 656 to 486 nm, for an Abbe number of 1.1, which doesn't count, since the crystal absorbs at or near those wavelengths.", "The mean indices, the absorption, its onsets and the efficiency are from n and k averaged over the three principal polarisations, whose permittivities are the eigenvalues of the complex tensor. The electronic permittivity is the mean of those eigenvalues in the static limit, and so needn't be the mean index squared.", "Sunlight (AM1.5G) offers 35.2 mA/cm² above the band gap of 1.33 eV, of which a film 500 nm thick on a mirror, with no reflection at its front, absorbs 7.6 by direct transitions. With only the radiative loss of a perfect absorber with that gap, a film's efficiency would be 7.0%. That is as uncertain as the absorption near the edge.", "At photon energies where a polarisation has a negative ε₁ and an ε₂ under 0.05, it reflects light and hardly absorbs it, so its k counts as zero in the absorption, the onsets and the efficiency. That holds for a uniform film, and for these smeared lines, which have no far tails. Lines with tails could absorb much of that light, and so could a film of very fine grains, unless all three ε₁ are negative. Counting that k would raise the efficiency from 7.0 to 7.8%.", "The shift exceeds the gap that it corrects, so the strength of the absorption near the edge is uncertain. Where that absorption is strong, the index is uncertain too, even at long wavelengths. In a magnet one shift for all transitions is crude, and those within an ion's own shell, which colour many such crystals, are missing. If p, d or f levels of Bi form a band edge, spin–orbit coupling mixes them, which can brighten a weak or forbidden transition, though not one that parity forbids.", "The remaining notes are on the crystal's structure and ground state.", "Learned potentials relaxed some other structures of this formula and put them higher, and DFT didn't calculate them, so one may still be lower.", "Each spin is spread over several atoms or lies between them. The spin density's absolute value adds up to 1.05 μB per formula unit, and the moments within atomic spheres, without their signs, to 0.82. The state that counts as parallel spins has a net moment of 1.00 μB per formula unit.", "In r²SCAN, a gap as narrow as this crystal's is often half the real one, or less.", "By the formula's charges, its Bi has a partly filled s shell, so in the real crystal those ions may split into two valences, and have no moments. In our tests the lowest forms of BaBiO₃, SrBiO₃ and BiO₂ had two Bi sites and no moments."]}, "run_times": {"this_property": ["HSE06 single point with band energies (16 atoms, 32 k-points, bands at 1 k-point, spin-polarised): 51 s on 16 vCPUs (Intel Xeon).", "r²SCAN single point with independent-particle optics, 2 runs (16 atoms, 400 k-points, spin-polarised): 1.9 min (1 k-point for the optics, 22 empty bands) and 83 min (49 empty bands, k·p interpolation between the k-points) on 4 vCPUs (Intel Xeon).", "Together these used 5.9 vCPU-hours."]}}